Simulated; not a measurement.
{"formula": "Y2SnI2", "space_group": "R-3m", "property": "orbital make-up of the electronic states", "method": {"name": "r²SCAN+rVV10, with Löwdin's projections of the states", "program": "our DFT code", "known_error": "In our tests on 61 crystals, our DFT code and VASP agreed within 0.05 eV on a centre and 1 point on a share nine times in ten, but another choice of orbitals often changes a share by 10 to 60% of itself, and typically moves a centre by 0.1 eV, or by 0.3 for an early metal's d and 0.7 for a metal's p."}, "notes": ["Our DFT code projects the states on free atoms' orbitals, made orthogonal by Löwdin's method, and our own script averages over energy, so counts and shares are approximate.", "A shell's centre is the mean energy of the middle 80% of its filled states, over all its element's atoms, and its marks are the means around their 10% and 90% points. Its count includes its share of the bonds, so a formally empty shell has one too.", "Energies are from the valence-band top, and states are counted down to −17 eV. A shell may have gaps between its marks, so its centre is a mean and needn't be a level. Weight in a distant band can pull a mark far out, and the centre too.", "The shares of the highest filled and the lowest empty state are means over any states that are degenerate with them. Those within 0.3 eV can differ, since a flatter band nearby can outweigh that state.", "The rest of the states lies in shells that aren't named, such as most elements' outer s, or in no orbital, as between the atoms. Most metals' empty p shells aren't projected on, so their neighbours' counts and shares take in part of that weight.", "The d shell of Y is wide enough to take in part of the neighbours' states, so its weight in the filled states can be too high.", "These states are calculated without spin–orbit coupling, which would split I 5p and Sn 5p, and could mix or swap the make-up of the band edges.", "The remaining notes are on the crystal's structure and ground state.", "With spin–orbit coupling a gap in r²SCAN+rVV10 is usually too narrow, so it needn't be nearer the real one than the gap without."], "caution": "The crystal's structure or ground state is in some doubt; see the notes after the results.", "values": {"filled_shells": {"Y 4d": {"electrons_per_atom": 1.9, "centre_eV": -2.56, "lower_mark_eV": null, "upper_mark_eV": -0.6}, "Sn 5s": {"electrons_per_atom": 1.4, "centre_eV": -7.05, "lower_mark_eV": -7.6, "upper_mark_eV": -5.7}, "Sn 5p": {"electrons_per_atom": 3.3, "centre_eV": -1.4, "lower_mark_eV": -3.0, "upper_mark_eV": -0.6}, "I 5p": {"electrons_per_atom": 5.3, "centre_eV": -3.98, "lower_mark_eV": -4.9, "upper_mark_eV": -3.0}}, "shares_within_0.3_eV_of_the_valence_band_top_percent": {"Y 4d": 47, "Sn 5p": 42, "I 5p": 9, "the rest": 1}, "shares_within_0.3_eV_of_the_conduction_band_bottom_percent": {"Y 4d": 88, "I 5p": 5, "Sn 5p": 3, "the rest": 4}, "shares_of_the_highest_filled_state_percent": {"Y 4d": 43, "Sn 5p": 42, "I 5p": 14, "the rest": 1}, "shares_of_the_lowest_empty_state_percent": {"Y 4d": 93, "I 5p": 4, "the rest": 3}}, "structure": {"cell": {"a": 4.363, "c": 31.852}, "sites": [["Y", "6c", 0, 0, 0.3863], ["Sn", "3a", 0, 0, 0], ["I", "6c", 0, 0, 0.2199]], "relaxed_in": "r²SCAN+rVV10", "starting_structure": "a calculated one, made by putting other elements into a structure from the Materials Project or the Crystallography Open Database and relaxing it with the learned potential PET-OMat"}, "ground_state": {"method": "r²SCAN+rVV10", "program": "our DFT code", "energy_above_hull_meV_per_atom": 0, "magnetic_order": "none"}, "notes_on_the_results": {"notes": ["Part of Y 4d lies far down, among the s bands, which pull its lower mark down to −7.5 eV, so that isn't given as a value.", "The remaining notes are on the crystal's structure and ground state.", "In r²SCAN+rVV10, a gap as narrow as this crystal's is often half the real one, or less.", "Spin–orbit coupling takes the ground state's density of states at the Fermi level from 0.00 to 0.03 per eV per atom."]}, "run_times": {"this_property": ["Our DFT code, r²SCAN+rVV10 single point with density of states (5 atoms, 8×8×8 k-mesh, 15×15×15 k-mesh for the density of states): 28 s on 16 vCPUs (Intel Xeon)."]}}